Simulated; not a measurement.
{"formula": "Sr3AlSb3", "space_group": "Cmce", "property": "point defect", "of": {"defect": "Co on Al's site"}, "method": {"name": "r²SCAN+rVV10 supercell at one k-point, searched from several starting structures in PBEsol, corrected for its size, and set against HSE06's band edges", "program": "VASP 6.6.1, with our DFT code for the band edges and the permittivity, and pydefect 0.10.1 for the correction", "known_error": "Twenty-nine levels of Ti to Cu, nearly all in tetrahedral semiconductors, were 0.2 eV from measured ones on average, but both in gaps of over 3.5 eV were 0.8 too high; formation energies were 0.5 eV off for Schottky and Frenkel pairs, nearly all in halides, and a like calculation of neutral oxygen vacancies was 0.8 eV off."}, "notes": ["Charges from +2 to −2 were calculated, in a supercell of 56 atoms whose images lie 10.8 Å apart. There, at one k-point, VASP relaxed 22 defect structures with PBEsol, and then, with r²SCAN+rVV10, the best at each charge that the defect held. A relaxation stops, often at its first step in the second functional, once it is predicted to gain under 4 meV more in the first or 8 meV in the second, and that gain is counted. One that runs out of steps may have up to 50 meV left. The size correction (after Kumagai and Oba) uses a static permittivity of 15.0 to 16.7 by axis.", "Where Co has a partly filled d or f shell, its levels are less sure, since r²SCAN misplaces such a shell.", "The remaining notes are on the crystal's structure and ground state.", "Without spin–orbit coupling, a narrow gap in r²SCAN+rVV10 of a compound of Sb, Te, Hg or Tl can be too wide as well as too narrow.", "With spin–orbit coupling a gap in r²SCAN+rVV10 is usually too narrow, so it needn't be nearer the real one than the gap without."], "caution": "The crystal's structure or ground state is in some doubt; see the notes after the results.", "values": {"host_band_gap_eV": 1.02, "stable_charges": [1, 0, -1], "transition_levels": [{"charges": "+1/0", "above_valence_band_eV": 0.01, "below_conduction_band_eV": 1.02}, {"charges": "0/-1", "above_valence_band_eV": 0.39, "below_conduction_band_eV": 0.64}], "formation_energy_with_fermi_level_at_valence_band_top_eV": {"+2": 1.61, "+1": 1.41, "0": 1.42, "-1": 1.81, "-2": 2.98}, "formation_energy_with_fermi_level_in_mid_gap_eV": 1.29, "growth_for_these_energies": {"favours_the_defect": "most", "chemical_potentials_from_elements_at_0_K_eV": {"Co": -0.5, "Al": -0.57}, "in_equilibrium_with": ["solid CoAl from the Materials Project", "solid SrSb (structure by analogy)"]}, "unpaired_electrons": {"+1": 3, "0": 4, "-1": 3}, "capture_of_a_carrier": {"charge_before": 0, "captures": "electron", "zero_phonon_line_eV": 0.64, "relaxation_energy_eV": 0.18, "mean_phonon_energy_meV": 18, "huang_rhys_factor": 10.1, "classical_barrier_to_nonradiative_capture_eV": 0.3, "emission_peak_if_radiative_eV": 0.46, "emission_width_at_300_K_eV": 0.23}}, "structure": {"cell": {"a": 20.421, "b": 6.906, "c": 13.524}, "sites": [["Sr", "8f", 0, 0.1888, 0.1466], ["Sr", "16g", 0.1758, 0.1968, 0.8703], ["Al", "8d", 0.4138, 0, 0], ["Sb", "8f", 0, 0.2125, 0.3929], ["Sb", "16g", 0.1605, 0.2115, 0.6223]], "relaxed_in": "r²SCAN+rVV10", "starting_structure": "a calculated one from the Materials Project"}, "ground_state": {"method": "r²SCAN+rVV10", "program": "our DFT code", "energy_above_hull_meV_per_atom": 0, "magnetic_order": "none"}, "notes_on_the_results": {"notes": ["Aligned by the mean electrostatic potential, HSE06's valence-band top lies 0.18 eV below r²SCAN+rVV10's, and its conduction-band bottom 0.07 eV above r²SCAN+rVV10's, whose gap is 0.77 eV with the supercell's settings. These values leave out spin–orbit coupling, which narrows the ground state's gap by 0.18 eV. Unless it is said below, a deep level stays put while those edges move, so its depth changes by that edge's shift.", "At a charge of 0, with four unpaired electrons and 77% of the atoms' spin on one Co, it has 4 Sb at 2.57 to 2.69 Å, where Al had 4 Sb at 2.68 to 2.71 Å. At a charge of −1, with three unpaired electrons and 88% of the atoms' spin on one Co, it has 4 Sb at 2.64 to 2.70 Å and 2 Sr at 3.16 Å, where Al had 4 Sb at 2.68 to 2.71 Å and 2 Sr at 3.29 Å. At a charge of +1, with three unpaired electrons and 83% of the atoms' spin on one Co, it has 4 Sb at 2.53 to 2.64 Å, where Al had 4 Sb at 2.68 to 2.71 Å.", "At a charge of 0 the defect can capture an electron from the conduction-band bottom, which frees 0.64 eV. The atoms then move, by 1.9 amu^½ Å in mass-weighted distance, and give 0.18 eV to phonons, so the emission peaks at 0.46 eV. Of that relaxation, 0.08 eV is the correction for the cell's size, mostly for the ions' polarisation beyond it. The motion and its forces are only those within the cell. By the forces that set off that motion, the phonons' mean energy is 18 meV, and so the Huang–Rhys factor is 10. That makes the band 0.13 eV wide at half its height in the cold, and 0.23 eV at 300 K. The two states' parabolas cross 0.30 eV up, which is the classical barrier to capture without light. Any error in HSE06's gap passes into these energies. Stiff modes rule the phonons' mean energy, so the Huang–Rhys factor is a lower bound. This isn't the light of a transition within Co's own d or f shells, which wasn't calculated. In our tests in GaN, this method's emission peaks were 0.15 to 0.9 eV too low.", "At a charge of +2, where it isn't stable, the last carriers may be the band's own, which only so small a cell holds near the defect. The level (+1/0) lies inside r²SCAN's own valence band, and would leave the gap if it moved with that edge to HSE06's. The level (+1/0) lies so near the valence-band top that the charge +1 may not be stable. An electron that might trap itself beside it wasn't sought. Only the nearest neighbours are listed, so longer bonds may be left out.", "The remaining notes are on the crystal's structure and ground state.", "The ground state's band edges weren't searched for again with spin–orbit coupling, so its gap with that may be too wide."]}, "run_times": {"this_property": ["Our DFT code, r²SCAN single point (28 atoms, 12 k-points): 20 s on 4 vCPUs (Intel Xeon).", "Our DFT code, r²SCAN single point (28 atoms, 48 k-points): 72 s on 16 vCPUs (Intel Xeon).", "Our DFT code, r²SCAN single point with band energies, 3 runs (28 atoms): from 20 s (45 k-points, bands at 4 k-points) to 64 s (45 k-points, bands at 49 k-points) on 16 vCPUs (Intel Xeon), summing to 1.9 min.", "Our DFT code, HSE06 single point (28 atoms, 6 k-points): 78 s on 32 vCPUs (Intel Xeon).", "Our DFT code, r²SCAN DFPT Γ-point phonons, permittivity and Born charges with their ground state (28 atoms, 45 k-points, 128-point k-mesh for the field's response in a reduced basis): 33 min on 32 vCPUs (Intel Xeon).", "pydefect, finite-size charge corrections, 29 runs: 2 to 3 s each on 4 vCPUs (AMD EPYC), summing to 64 s.", "Its runs, timed or not, include those on the perfect crystal, and any on an element, but not those behind its hull of competing phases."]}}